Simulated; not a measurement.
{"formula": "Li2Ba2SbAs", "space_group": "P-6m2", "property": "band gap", "method": {"name": "HSE06, without phonons or spin–orbit coupling, but for the values that name the coupling", "program": "dft", "known_error": "In our tests on 150 semiconductors to which it gave 1 to 4 eV, HSE06 missed the measured gap by 0.3 eV on average, and was up to about 1 eV too narrow in ionic ones."}, "notes": ["The change that spin–orbit coupling makes to the gap is from HSE06 made self-consistent with it.", "In our tests on 16 gaps under 4 eV, HSE06 with the coupling was 0.2 eV narrower than measured on average, and it can be 1 eV narrower in an ionic crystal."], "structure": {"cell": {"a": 4.76, "c": 8.955}, "sites": [["Li", "1a", 0, 0, 0], ["Li", "1d", "1/3", "2/3", 0.5], ["Ba", "2i", "2/3", "1/3", 0.2402], ["Sb", "1b", 0, 0, 0.5], ["As", "1c", "1/3", "2/3", 0]], "relaxed_in": "r²SCAN+rVV10", "starting_structure": "a calculated one from the Open Quantum Materials Database"}, "values": {"band_gap_eV": 1.34, "gap_type": "indirect", "valence_top_at": "Γ", "conduction_bottom_at": "M", "least_direct_gap_eV": 1.42, "least_direct_gap_at": "Γ", "band_gap_with_spin_orbit_eV": 1.16, "least_direct_gap_with_spin_orbit_eV": 1.24}, "ground_state": {"method": "r²SCAN+rVV10", "program": "dft", "energy_above_hull_meV_per_atom": 14, "band_gap_eV": 1.1, "band_gap_with_spin_orbit_eV": 0.94, "magnetic_order": "none"}, "run_times": {"this_property": ["HSE06 single point with band energies (6 atoms, 108 k-points, bands at 3 k-points): 28 s on 16 vCPUs (Intel Xeon).", "HSE06 single point (6 atoms, 32 k-points): 14 s on 16 vCPUs (Intel Xeon).", "HSE06+SOC single point (6 atoms, 32 k-points): 57 s on 16 vCPUs (Intel Xeon).", "Together these used 26 vCPU-minutes."]}}